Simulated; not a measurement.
{"formula": "Y3GaS6", "space_group": "Cmc2_1", "property": "point defect", "of": {"defect": "Mg on Ga's site"}, "method": {"name": "HSE06 supercell at one k-point, with the atoms held where r²SCAN left them after a search in PBEsol, and corrected for its size", "program": "VASP 6.6.1, with our DFT code for the band gap and the permittivities, and pydefect 0.10.1 for the correction", "known_error": "Only two deep acceptors' levels were checked, which were 0.06 and 0.13 eV deeper than measured; it binds localised holes less deeply than our study in r²SCAN, by up to 2 eV in the widest gaps."}, "notes": ["Charges from +1 to −1 were calculated, in a supercell of 60 atoms whose images lie 10.7 Å apart. There, at one mean-value k-point, away from Γ, VASP relaxed ten defect structures with PBEsol, and then, with r²SCAN, the best at each charge that the defect held. A relaxation stops, often at its first step in the second functional, once it is predicted to gain under 4 meV more in the first or 8 meV in the second, and that gain is counted. One that runs out of steps may have up to 50 meV left. The size correction (after Kumagai and Oba) uses a static permittivity of 12.3 to 13.3 by axis.", "This Mg has no valence electron left to give once the defect's charge is −1, so at +1 the further holes are on the host's atoms. Only the nearest neighbours are listed, so longer bonds may be left out.", "The remaining notes are on the crystal's structure and ground state.", "The gap in r²SCAN is typically 20 to 30% too narrow, by our tests."], "caution": "Some of these results are doubtful; see the notes after them.", "structure": {"cell": {"a": 10.694, "b": 13.287, "c": 6.451}, "sites": [["Y", "4a", 0, 0.0984, 0], ["Y", "8b", 0.185, 0.4002, 0.0875], ["Ga", "4a", 0, 0.2996, 0.6251], ["S", "4a", 0, 0.2832, 0.2758], ["S", "4a", 0, 0.459, 0.7691], ["S", "8b", 0.1626, 0.03, 0.2928], ["S", "8b", 0.1647, 0.2331, 0.8025]], "relaxed_in": "r²SCAN", "starting_structure": "a calculated one from the Materials Project"}, "values": {"host_band_gap_eV": 3.1, "stable_charges": null, "transition_levels": [{"charges": "+1/-1", "above_valence_band_eV": null, "below_conduction_band_eV": null}]}, "ground_state": {"method": "r²SCAN", "program": "our DFT code", "energy_above_hull_meV_per_atom": 0, "magnetic_order": "none"}, "notes_on_the_results": {"notes": ["VASP then ran HSE06 on four of the defect's structures and on the perfect cell, with the atoms held. Those are the states that were stable in r²SCAN or might become so, and the hybrid hasn't tested any other charge. The valence-band top is the perfect cell's highest level, moved by r²SCAN's step from its k-point to the true top, and the gap of 3.1 eV is HSE06's by our DFT code.", "The study in r²SCAN has these doubts. A hole traps itself beside it by 0.42 eV, and in the perfect crystal by perhaps 0.28 eV, so the defect hardly binds it, and the energy and levels at a charge of 0 aren't counted. The hybrid ran only on its structures, so a level beside a charge of 0 isn't settled here either.", "As the Fermi level rises through the gap, the defect's charge seems to go from +1 to −1. (+1/−1) isn't settled: at a charge of 0, the study in r²SCAN, with self-interaction taken out, traps its hole, and the hybrid binds it less than that study does, and by under 0.6 eV if at all, on a structure from that study. Whatever that state's energy, the charges +1 and −1 cross 0.37 eV above the valence-band top and 2.73 eV below the conduction-band bottom, so the acceptor level is at least that deep. The charge of +1 may not be stable at all, since the state at a charge of 0 may lie lower.", "Counting from the valence-band top, the study from r²SCAN's energies, in the same gap, has (+1/0) unsettled at 0.14 eV; (0/−1) at 0.42 eV. That study's energy at a charge of 0 isn't plain r²SCAN's, whose self-interaction tends to spread a carrier. The trapped hole's energy is taken from its orbital, as calculated in the same structure without that carrier. Not all of that study's levels are settled.", "At a charge of −1, it has 4 S at 2.39 to 2.44 Å, where Ga had 4 S at 2.26 to 2.31 Å. At a charge of +1, it has 4 S at 2.35 to 2.43 Å, where Ga had 4 S at 2.26 to 2.31 Å, and lies 0.3 Å off the site, and one S atom has moved 1.0 Å off its site, and two S have formed a bond of 2.13 Å.", "With self-interaction taken out, the study in r²SCAN traps a hole 0.42 eV from the valence-band top, at a charge of 0. Methods can differ by half an eV or more on such a carrier, even on one structure.", "These further numbers aren't settled. A state at a charge of 0 isn't counted, since a carrier is bound less than in r²SCAN with its self-interaction taken out. If it is counted, then by HSE06's own states, at +1, 0 and −1, the metastable (0/−1) lies 0.20 eV above the valence-band top. At a charge of 0 another structure lies 0.01 eV lower, but there a carrier has a wide orbital, which in so small a cell gains too much by exchange with itself.", "HSE06 often makes so wide a gap too narrow, by a few tenths of an eV or, in the widest, by over 2 eV, so levels may lie further from one edge or both than is given, and one just inside the true gap may be missed."]}, "run_times": {"this_property": ["Our DFT code, r²SCAN single point (20 atoms, 24 k-points): 18 s on 4 vCPUs (AMD EPYC).", "Our DFT code, HSE06 single point with band energies (20 atoms, 36 k-points, bands at 3 k-points): 2.4 min on 32 vCPUs (AMD EPYC).", "Our DFT code, r²SCAN single point with band energies (20 atoms, 54 k-points, bands at 4 k-points): 39 s on 4 vCPUs (AMD EPYC).", "Our DFT code, r²SCAN DFPT Γ-point phonons, permittivity and Born charges with their ground state (20 atoms, 48 k-points, further k-points of its own for the field's response): 91 s on 16 vCPUs (AMD EPYC).", "pydefect, finite-size charge corrections, 16 runs: 2 to 3 s each on 4 vCPUs (AMD EPYC), summing to 40 s.", "Its runs, timed or not, include those on the perfect crystal, and the semilocal search for the defect's structures."]}}